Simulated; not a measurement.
{"formula": "La6InGa2", "space_group": "Immm", "property": "plasma frequency and Fermi velocity", "method": {"name": "r²SCAN", "program": "The DFT code and BoltzTraP2 26.3.1", "known_error": "In our tests on 28 metals, its plasma frequencies missed the measured ones by 13% in the median and were mostly too high, most of all in the magnets Fe and FeSn, at 1.7 and 2.6 times the measured."}, "notes": ["BoltzTraP2 interpolated the bands from 3187 irreducible k-points. The sums over the Fermi surface are at 300 K, without spin–orbit coupling. The plasma frequency is Drude's, unscreened. All electrons are taken to have one mean free path λ, which isn't calculated. Correlations that make electrons heavier are left out."], "structure": {"cell": {"a": 10.209, "b": 10.414, "c": 11.094}, "sites": [["La", "8l", 0, 0.1998, 0.2402], ["La", "8m", 0.2968, 0, 0.3245], ["La", "8n", 0.2786, 0.1782, 0], ["In", "2a", 0, 0, 0], ["In", "2c", 0.5, 0.5, 0], ["Ga", "4g", 0, 0.3556, 0], ["Ga", "4j", 0.5, 0, 0.1176]], "relaxed_in": "r²SCAN", "starting_structure": "a calculated one from the Alexandria database"}, "values": {"plasma_frequency_eV": 1.12, "rms_fermi_velocity_1e5_m_per_s": 1.36, "resistivity_times_mean_free_path_1e-16_ohm_m2": 58.9, "lowest_plasma_frequency_eV": 1.04, "highest_plasma_frequency_eV": 1.23, "resistivity_times_mean_free_path_along_best_axis_1e-16_ohm_m2": 51.6, "resistivity_times_mean_free_path_along_worst_axis_1e-16_ohm_m2": 64.1}, "ground_state": {"method": "r²SCAN", "program": "dft", "energy_above_hull_meV_per_atom": 35, "magnetic_order": "none"}, "notes_on_the_results": {"notes": ["The plasma frequency is 1.23 eV along a, 1.09 along c and 1.04 along b, with a root mean square of 1.12. On their own k-mesh, these sums have 0.86 states per eV and atom at the Fermi level.", "The resistivity times λ is 51.6 × 10⁻¹⁶ Ω m² along a, 62.7 along b and 64.1 along c, with a harmonic mean of 58.9."]}, "run_times": {"this_property": ["r²SCAN single point with band energies, 13 runs (18 atoms, 96 k-points): from 25 s (bands at 27 k-points) to 3.5 min (bands at 1,166 k-points) on 16 vCPUs, summing to 24 min.", "BoltzTraP2, band interpolation and Boltzmann transport, 5 runs (18 atoms, 14 bands): from 4 s (27 irreducible k-points) to 14 s (1,166 irreducible k-points) on 4 vCPUs (AMD EPYC), summing to 33 s.", "BoltzTraP2, band interpolation and Boltzmann transport (18 atoms, 14 bands, 3,187 irreducible k-points): 35 s on 32 vCPUs (AMD EPYC).", "Together these used 6.8 vCPU-hours."]}}